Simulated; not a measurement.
{"formula": "MnSnS4", "space_group": "P2/m", "property": "one free layer's structure and bands, and the energy to peel it off the crystal", "method": {"name": "r²SCAN+rVV10, with HSE06 for the gap that is marked so", "program": "dft", "known_error": "Layers with moments or a Hubbard U are all but untested against measurement, and in our tests of r²SCAN+rVV10 on others its exfoliation energies lay within the wide scatter of measurements for three crystals and 35% under the one measurement for a fourth, the gaps of 11 monolayers were on average a fifth narrower than tunnelling spectra give on a substrate (which itself narrows them), and the ionisation energies of three dichalcogenides were within 0.15 eV of the usual values on a substrate, so that with the narrow gaps their affinities came out 0.4 to 0.6 eV too large, while wide-gap BN's ionisation energy was 1.5 eV too small. Those tests were all without HSE06."}, "notes": ["The gap is called direct or indirect in the zone of the layer's magnetic cell.", "X lies along the layer's a, and Y along its b.", "The layer's other figures leave out spin–orbit coupling.", "The free layer keeps the order of spins that it has within the crystal, and no other was tried.", "The shortest contact between the crystal's layers is S–S.", "The layer was relaxed with about 14 Å of vacuum between its images, keeping its symmetry, and wasn't tested for distortions or unstable vibrations. Its cell is converged to about 0.3% by its stress, with any steps made between relaxations in fixed cells.", "The space group and the ground state are the bulk crystal's, as are the sizes of the errors in the later notes, though their warnings about the method hold for the layer too.", "The remaining notes are on the crystal's structure and ground state.", "Without a U, the gap in r²SCAN+rVV10 of a compound with moments on an open d shell can be several times too narrow.", "r²SCAN+rVV10 can choose the wrong magnetic order, or give one to a crystal that really has none."], "caution": "Some of these results are doubtful; see the notes after them.", "values": {"exfoliation_energy_meV_per_Å2": 17.0, "exfoliation_energy_meV_per_atom": 61, "exfoliation_energy_from_a_better_stacking_meV_per_Å2": 18.6, "layer_band_gap_eV": 0.98, "layer_gap_is_direct": false, "layer_least_direct_gap_eV": 1.29, "layer_valence_top_at": "Γ", "layer_conduction_bottom_at": "X", "layer_band_gap_hse06_eV": 1.4, "layer_band_gap_with_spin_orbit_eV": 0.98, "layer_ionisation_energy_eV": 6.64, "layer_electron_affinity_eV": 5.66, "layer_magnetic_order": "antiferromagnetic", "layer_thickness_between_outermost_nuclei_Å": 2.83, "layer_strain_when_freed_percent": 0.0, "layer_spacing_in_the_crystal_Å": 5.85, "shortest_contact_between_layers_Å": 3.55}, "structure": {"free_layer": {"layer_group_in_its_standard_setting": "p2/m11", "cell": {"a": 3.531, "b": 12.227, "gamma": 90.0}, "columns": ["element", "x", "y", "height_Å", "moment_within_its_sphere_μB"], "atoms": [["Mn", 0.0, 0.0, 0.0, -3.09], ["Mn", 0.0, 0.5, 0.0, 3.09], ["Sn", 0.5, 0.25, 0.0, 0.0], ["Sn", 0.5, 0.75, 0.0, 0.0], ["S", 0.0, 0.1565, -1.415, 0.05], ["S", 0.0, 0.6565, -1.415, -0.05], ["S", 0.5, 0.4276, -1.338, -0.11], ["S", 0.5, 0.9276, -1.338, 0.11], ["S", 0.5, 0.0724, 1.338, 0.11], ["S", 0.5, 0.5724, 1.338, -0.11], ["S", 0.0, 0.3435, 1.415, -0.05], ["S", 0.0, 0.8435, 1.415, 0.05]], "relaxed_in": "r²SCAN+rVV10"}, "bulk_crystal": {"cell": {"a": 6.114, "b": 3.531, "c": 6.177, "beta": 108.67}, "sites": [["Mn", "1a", 0, 0, 0], ["Sn", "1e", 0.5, 0.5, 0], ["S", "2m", 0.2351, 0, 0.759], ["S", "2n", 0.2188, 0.5, 0.2292]], "relaxed_in": "r²SCAN+rVV10", "starting_structure": "a calculated one from the Alexandria database"}}, "ground_state": {"method": "r²SCAN+rVV10", "program": "dft", "energy_above_hull_meV_per_atom": 50, "magnetic_order": "antiferromagnetic"}, "notes_on_the_results": {"notes": ["By an estimate from runs of rigid layers, the crystal would gain 1.6 meV/Å² by sliding its layers to another stacking.", "Where the edges lie is less sure than the gap, since other valleys may come close.", "In HSE06, by the DFT code, at the same positions and without spin–orbit coupling, the layer's gap is 1.40 eV. The crystal's gap in HSE06 is 0.95 eV.", "In the DFT code's r²SCAN+rVV10, the layer's gap is 0.98 eV with spin–orbit coupling and 0.98 eV without. The run with the coupling was started with the spins along the layer's normal.", "The cell given is the layer's magnetic one, with 2 times the area of its chemical cell."]}, "run_times": {"this_property": ["r²SCAN+rVV10 single point, 10 runs (12 atoms, spin-polarised): from 7 s to 16 s (both of those: 189 k-points) on 16 vCPUs, summing to 98 s.", "r²SCAN+rVV10 single point (12 atoms, 14 k-points, spin-polarised, cell with vacuum): 26 s on 4 vCPUs (AMD EPYC).", "r²SCAN+rVV10 relaxation in a fixed cell, 3 runs (12 atoms, 27 k-points, spin-polarised, cell with vacuum, 4 steps): 12 to 15 s each on 16 vCPUs (AMD EPYC), summing to 39 s.", "r²SCAN+rVV10 single point with band energies, 5 runs (12 atoms, spin-polarised, cell with vacuum): from 12 s (10 k-points, bands at 13 k-points) to 29 s (14 k-points, bands at 50 k-points) on 16 vCPUs (AMD EPYC), summing to 2.0 min.", "HSE06 single point with band energies (12 atoms, 10 k-points, bands at 6 k-points, spin-polarised, cell with vacuum): 32 s on 32 vCPUs (AMD EPYC).", "HSE06 single point with band energies, 2 runs (12 atoms, 30 k-points, bands at 6 k-points, spin-polarised): 22 to 33 s each on 16 vCPUs (AMD EPYC).", "PBEsol+U single point, 7 runs (12 atoms, spin-polarised): from 7 s (8 k-points) to 12 s (4 k-points, cell with vacuum) on 4 vCPUs (AMD EPYC), summing to 58 s.", "HSE06 single point (12 atoms, 10 k-points, spin-polarised, cell with vacuum): 19 s on 32 vCPUs (AMD EPYC).", "PBEsol+U search for the lowest filling of the orbitals (12 atoms, 8 k-points, spin-polarised, light settings): 5 s on 4 vCPUs (AMD EPYC).", "r²SCAN+rVV10+SOC single point with band energies (12 atoms, 10 k-points, bands at 13 k-points, cell with vacuum): 21 s on 16 vCPUs (AMD EPYC).", "Together these used 2.0 vCPU-hours."]}}